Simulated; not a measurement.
{"formula": "CsOs2O6", "space_group": "Fd-3m", "property": "sound speeds, the Debye temperature, and rough estimates of the thermal conductivity", "method": {"name": "Christoffel's equation for sound, starting from the crystal as relaxed in vdW-DF2", "program": "VASP 6.6.1", "run_in": "vdW-DF2", "by_quantity": ["Debye temperature, longitudinal speed of sound, transverse speed of sound: vdW-DF2, from the elastic constants"], "in_general": "The elastic constants, from strained cells in the ground state's own method, give the speeds and the Debye temperature. Cahill's model gives the conductivity of a glass, and Slack's formula a rough one for the crystal, with no scattering calculated and the anharmonicity guessed from Poisson's ratio. In our test on 51 measured crystals, with r²SCAN's elastic constants, Slack's was typically off by a factor of 2.6, either way. The ground state's own program gives the stresses. Our own scripts fit the elastic constants to them, and apply the published formulas."}, "values": {"longitudinal_sound_speed_of_a_polycrystal_in_km/s": 5.59, "shear_sound_speed_of_a_polycrystal_in_km/s": 3.25, "Debye_mean_of_the_sound_speeds_in_km/s": 3.6, "highest_sound_speed_in_any_direction_in_km/s": 5.7, "lowest_sound_speed_in_any_direction_in_km/s": 3.04, "acoustic_impedance_of_a_polycrystal_in_MRayl": 40.1, "Debye_temperature_from_the_elastic_constants_in_K": 429, "least_lattice_thermal_conductivity_at_300_K_by_Cahill's_model_in_W/(m_K)": 0.95, "lattice_thermal_conductivity_at_300_K_by_Slack's_formula_in_W/(m_K)": null}, "structure": {"origin_choice": 2, "cell": {"a": 10.408}, "sites": [["Cs", "8a", 0.125, 0.125, 0.125], ["Os", "16d", 0.5, 0.5, 0.5], ["O", "48f", 0.4354, 0.125, 0.125]], "relaxed_in": "vdW-DF2", "starting_structure": "a calculated one from the Materials Project"}, "notes_on_the_results": {"notes": ["Sound, from the elastic constants by VASP's vdW-DF2: in a polycrystal 5.59 km/s lengthwise and 3.25 in shear, from a bulk modulus of 123 GPa, a shear modulus of 75.9 GPa and a density of 7.18 g/cm³. Its acoustic impedance is 40.1 MRayl.", "The three waves' speeds in km/s are 5.43, 3.40 and 3.40 along a. Over all directions they range from 3.04 to 5.70.", "Debye temperature: 429 K, from a mean speed of 3.60 km/s, which is over the single crystal's directions and weights the slowest waves most.", "Cahill's model gives 0.95 W/(m K) at 300 K for the conductivity that its lattice would have as a glass, which is roughly the least that it could have.", "In vdW-DF2 it is a metal, whose electrons carry and scatter heat, so Slack's estimate is left out."]}, "run_times": {"this_calculation": ["The learned potential PET-OMat, finite-difference Hessian to precondition DFT's relaxation, 2 runs (18 atoms): 9 s each on 4 vCPUs (AMD EPYC).", "VASP, vdW-DF2 relaxation in a fixed cell for the elastic constants, 2 runs (18 atoms, 8×8×8 k-mesh, 4 steps): 15 min each on 32 vCPUs.", "Together these used 16 vCPU-hours."]}}